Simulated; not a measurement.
{"guest": "Cu", "face": "CsCl-type RuSi(110)", "about": "Cu in place of Ru, from the face inwards. That bears on whether it gathers at the face of a growing film of RuSi, or is buried in it. The face was cut from the crystal with a = 2.93 Å, with Ru and Si outermost.", "method": "Plane-wave PAW DFT in VASP 6.6.1, with its usual datasets at 450 eV. rev-vdW-DF2 made the structures, from the proposals of the learned potential PET-MAD. RPBE, BEEF-vdW and r²SCAN+rVV10 are single points on those, with all lengths scaled to each one's own lattice. The face is an ideal one, in a small cell with no other defect, and energies are electronic unless they say otherwise. The slab is Ru36Si36, 10.4 Å thick with its lowest 24 atoms held, in a cell of 0.73 nm² by 23.9 Å. Its k-mesh is 3×3 for structures and 4×4 shifted for energies, which are extrapolated from a Gaussian smearing of 0.2 eV, and have a dipole correction. The slab's runs have no spin, and each state was tested for a magnet from one start in rev-vdW-DF2. Against rev-vdW-DF2's, lengths are +0.6% in RPBE, +0.3% in BEEF-vdW, -0.6% in r²SCAN+rVV10. The guest is counted from solid Cu, and the atom that it replaces from solid Ru, which needn't be in equilibrium with this compound.", "search": "One Ru atom was replaced in each of 3 of its planes. At each site, PET-MAD relaxed 32 starts up to 1.5 Å off the site, and DFT the lowest one or two that stayed within 2.4 Å of it and left the other atoms on theirs. Any structure in which whole planes of the film had slid was set aside, even if lower, since these values are for the unfaulted film. The guest may be lower between the atoms, on top of the face, or where a neighbour has filled the site, none of which is sought here, and nor is any barrier.", "known_errors": ["Our check against measurements, mostly quoted ones, had only lone atoms in pure metals, with no halogen and only two on a lattice site. It added the interstitials' zero-point energies. For the deepest H's energy against the enthalpy of solution in the bulk, in 14 cases (H), rev-vdW-DF2 was off by a mean 0.11 eV (24% of their mean size), and by 21% in the changes between them, which met our mark. The first figure is 42% in RPBE, 52% in BEEF-vdW and 23% in r²SCAN+rVV10. For the face's state against the deepest, beside the enthalpy of segregation, in 15 cases (C, S, Si and H), rev-vdW-DF2 was off by a mean 0.29 eV (23% of their mean size), and by 56% in the changes between them, which missed our mark. The first figure is 25% in RPBE, 25% in BEEF-vdW and 30% in r²SCAN+rVV10. Those on a lattice site were off by 0.70 eV (50%) and 0.75 eV (79%), against measurements that we had marked beforehand as weak.", "In random samples, the differences between a case's states and tops moved by a mean 0.01 eV (1% of their mean size) and at most 0.10 eV, in 174 cases, with two more k-points each way in rev-vdW-DF2. Lone atoms' formation energies then moved by a mean 0.01 eV (1% of their mean size) and at most 0.14 eV, in 171 cases. The Bader charges' grid wasn't tested.", "Our DFT code, a second code with its own datasets, differed on the energies between states and tops by a mean 0.02 eV (1% of their mean size) and at most 0.14 eV, in 122 cases, and in r²SCAN+rVV10 by a mean 0.02 eV (1% of their mean size) and at most 0.15 eV, in 122 cases. It didn't repeat the formation energies.", "On lattice sites, a larger slab moved those differences in rev-vdW-DF2 by a mean 0.11 eV (13% of their mean size) and at most 0.53 eV, in 18 cases, and the formation energies by a mean 0.09 eV (5% of their mean size) and at most 0.59 eV, in 20 cases.", "Between the atoms, a larger slab moved those differences in rev-vdW-DF2 by a mean 0.08 eV (4% of their mean size) and at most 0.37 eV, in 9 cases, and the formation energies by a mean 0.05 eV (4% of their mean size) and at most 0.20 eV, in 9 cases.", "With three times the starts, on the same potential, 1 of 119 states and 1 of 15 tops were new or over 0.05 eV lower."], "sites": [{"site_under_the_outermost_atoms_Å": 0.2, "the_guest_lies": "in the site", "formation_energy_eV": {"rev-vdW-DF2": 0.93, "RPBE": 0.99, "BEEF-vdW": 1.06, "r²SCAN+rVV10": 1.16, "range": "0.23 eV, 22% of their mean size", "signs": "agree"}, "energy_over_that_at_4.2_Å_eV": {"rev-vdW-DF2": -1.24, "RPBE": -1.18, "BEEF-vdW": -1.22, "r²SCAN+rVV10": -1.33, "range": "0.15 eV, 12% of their mean size", "signs": "agree"}, "in_rev-vdW-DF2": {"move_off_the_site_Å": 0.08, "height_over_the_clean_face's_outermost_atoms_Å": -0.09, "nearest_neighbours_Å": {"Si": [2.53, 2.53, 2.58, 2.58, 2.63, 2.63], "Ru": [2.88, 2.88, 2.91, 2.91]}, "bader_charge_e": 0.01, "largest_move_of_a_film_atom_Å": 0.1, "it_and_its_neighbours_Å": "Cu 0.00 0.00 -0.09; Si -0.51 1.42 -2.13; Si 0.51 -1.42 -2.13; Si -1.46 -2.13 -0.02; Si 1.46 2.13 -0.02; Si 2.52 -0.75 -0.01; Si -2.52 0.75 -0.01; Ru 1.87 0.66 -2.18; Ru -1.87 -0.66 -2.18; Ru 0.98 -2.73 -0.16; Ru -0.98 2.73 -0.16"}}, {"site_under_the_outermost_atoms_Å": 2.2, "the_guest_lies": "in the site", "formation_energy_eV": {"rev-vdW-DF2": 1.6, "RPBE": 1.65, "BEEF-vdW": 1.74, "r²SCAN+rVV10": 1.89, "range": "0.29 eV, 17% of their mean size", "signs": "agree"}, "energy_over_that_at_4.2_Å_eV": {"rev-vdW-DF2": -0.56, "RPBE": -0.52, "BEEF-vdW": -0.54, "r²SCAN+rVV10": -0.6, "range": "0.08 eV, 14% of their mean size", "signs": "agree"}, "in_rev-vdW-DF2": {"move_off_the_site_Å": 0.03, "height_over_the_clean_face's_outermost_atoms_Å": -2.18, "nearest_neighbours_Å": {"Si": [2.55, 2.55, 2.57, 2.57, 2.58, 2.58, 2.82, 2.82], "Ru": [2.77, 2.77, 2.86, 2.86, 2.89, 2.89]}, "bader_charge_e": 0.01, "largest_move_of_a_film_atom_Å": 0.2, "it_and_its_neighbours_Å": "Cu 0.00 0.00 -2.18; Si 0.50 -1.40 -4.25; Si -0.50 1.40 -4.25; Si 1.47 2.11 -2.11; Si -1.47 -2.11 -2.11; Si 2.48 -0.71 -2.11; Si -2.48 0.71 -2.11; Ru -1.84 -0.65 -0.22; Ru 1.84 0.65 -0.22; Si -0.54 1.53 0.13; Si 0.54 -1.53 0.13; Ru 1.91 0.68 -4.21; Ru -1.91 -0.67 -4.20; Ru -0.97 2.72 -2.22; Ru 0.97 -2.73 -2.22"}}, {"site_under_the_outermost_atoms_Å": 4.2, "the_guest_lies": "in the site", "formation_energy_eV": {"rev-vdW-DF2": 2.16, "RPBE": 2.17, "BEEF-vdW": 2.27, "r²SCAN+rVV10": 2.49, "range": "0.33 eV, 15% of their mean size", "signs": "agree"}, "in_rev-vdW-DF2": {"move_off_the_site_Å": 0.0, "height_over_the_clean_face's_outermost_atoms_Å": -4.24, "nearest_neighbours_Å": {"Si": [2.57, 2.57, 2.57, 2.57, 2.58, 2.58, 2.66, 2.66], "Ru": [2.81, 2.81, 2.88, 2.88, 2.9, 2.9]}, "bader_charge_e": -0.01, "largest_move_of_a_film_atom_Å": 0.09, "it_and_its_neighbours_Å": "Cu 0.00 0.00 -4.24; Si 1.47 2.10 -4.22; Si -1.47 -2.10 -4.22; Si -0.50 1.41 -6.33; Si 0.50 -1.41 -6.33; Si -2.48 0.71 -4.22; Si 2.48 -0.71 -4.22; Si 0.50 -1.42 -2.05; Si -0.50 1.42 -2.05; Ru -1.89 -0.67 -2.26; Ru 1.89 0.67 -2.26; Ru -1.92 -0.68 -6.28; Ru 1.92 0.68 -6.28; Ru -0.97 2.74 -4.25; Ru 0.97 -2.74 -4.25"}}], "run_times": ["rev-vdW-DF2 single points on a crystal at several volumes in VASP, 3 runs (1 to 2 atoms): 370 to 406 s each on 16 vCPUs (AMD EPYC).", "RPBE single points on a crystal at several volumes in VASP, 3 runs (1 to 2 atoms): 24 to 45 s each on 16 vCPUs (AMD EPYC).", "BEEF-vdW single points on a crystal at several volumes in VASP, 3 runs (1 to 2 atoms): 333 to 431 s each on 16 vCPUs (AMD EPYC).", "r²SCAN+rVV10 single points on a crystal at several volumes in VASP, 3 runs (1 to 2 atoms): 81 to 132 s each on 16 vCPUs (AMD EPYC).", "a search with the learned potential PET-MAD, 4 runs (72 atoms): 47 to 60 s each on 16 vCPUs (AMD EPYC).", "rev-vdW-DF2 relaxation of a slab in VASP, with the learned potential PET-MAD choosing the steps, 5 runs (72 atoms): 981 to 1,494 s each on 16 vCPUs (AMD EPYC, Intel Xeon).", "rev-vdW-DF2 single point on a slab in VASP, with Bader's charges by critic2, 4 runs (72 atoms): 657 to 1,004 s each on 16 vCPUs (AMD EPYC, Intel Xeon).", "RPBE, BEEF-vdW and r²SCAN+rVV10 single points on a slab in VASP, 4 runs (72 atoms): 2,927 to 5,103 s each on 16 vCPUs (AMD EPYC, Intel Xeon).", "rev-vdW-DF2 test for spin in VASP, 4 runs (72 atoms): 2,128 to 4,299 s each on 16 vCPUs (AMD EPYC)."]}